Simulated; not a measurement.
{"formula": "KMo3O9", "space_group": "C2/m", "property": "magnetic order and moments", "units": {"net spin moment": "μB per formula unit", "spin moment of Mo": "μB"}, "notes": ["An atom's calculated moment is the spin within a sphere whose radius is about 0.4 of its shortest bond. That isn't what is measured: in an ionic crystal it leaves out part of the ion's spin, a tenth in one test. So no difference from a measured moment is worked out.", "The measured volume is a single paper's, mostly at room temperature, and other papers' can differ from it by 1 or 2%.", "A ground state's magnetic order is among collinear orders.", "A ground state's net spin moment is of the spins alone.", "A ground state's spin moment of Mo is of the spin within an atomic sphere.", "A hybrid's magnetic order is among a few collinear orders from r²SCAN's search.", "The starting structure is a measured one from the Crystallography Open Database, with 26 atoms in the primitive cell.", "The ground states with a U are in r²SCAN+U (U = 2.7 eV on Mo) and PBE+U (U = 4.38 eV on Mo).", "Each ground state has the lowest of a few collinear magnetic orders, which needn't be the real crystal's.", "A method without structure_from relaxed the crystal itself. Its time sums all of its runs on this crystal, with any search of magnetic orders. A method with structure_from starts from that ground state, whose runs its time leaves out, and so does one with relaxed_again_from, which then relaxes the crystal by its own method. Runs on elements and free atoms, which many crystals share, are mostly left out too. Machines differ, so like runs' times can differ severalfold. K-points are counted before symmetry."], "calculated": {"the local density approximation": [{"method": "LDA", "program": "our DFT code", "values": {"magnetic order": "none", "net spin moment": 0.0, "spin moment of Mo": 0.0}, "volume_above_measured_percent": -6.0, "vCPU_hours": 0.37, "longest_run": "Our DFT code, LDA single point with band energies (26 atoms, 80 k-points, bands at 52 k-points): 34 s on 16 vCPUs (Intel Xeon)"}], "GGAs": [{"method": "AM05", "program": "VASP 6.6.1", "values": {"magnetic order": "none", "net spin moment": 0.0, "spin moment of Mo": 0.0}, "volume_above_measured_percent": 7.5}, {"method": "BLYP", "program": "our DFT code", "caution": "Some of these results are doubtful; see the notes after them.", "values": {"magnetic order": "none", "net spin moment": 0.0, "spin moment of Mo": 0.0}, "volume_above_measured_percent": 15.1, "vCPU_hours": 0.41, "longest_run": "Our DFT code, BLYP relaxation (26 atoms, 30 k-points, 11 steps): 18 s on 16 vCPUs (AMD EPYC)", "notes_on_the_results": {"notes": ["Its relaxation moved far from the starting structure, so its bonding may differ from the real crystal's."]}}, {"method": "PBE", "program": "VASP 6.6.1", "values": {"magnetic order": "none", "net spin moment": 0.0, "spin moment of Mo": 0.0}, "volume_above_measured_percent": 9.3}, {"method": "PBE", "program": "our DFT code", "values": {"magnetic order": "none", "net spin moment": 0.0, "spin moment of Mo": 0.0}, "volume_above_measured_percent": 9.2, "vCPU_hours": 0.31, "longest_run": "Our DFT code, PBE relaxation (26 atoms, 30 k-points, 9 steps): 18 s on 16 vCPUs (Intel Xeon)"}, {"method": "PBEsol", "program": "our DFT code", "values": {"magnetic order": "none", "net spin moment": 0.0, "spin moment of Mo": 0.0}, "volume_above_measured_percent": 2.3, "vCPU_hours": 0.32, "longest_run": "Our DFT code, PBEsol single point (26 atoms, 16 k-points, spin-polarised, light settings): 23 s on 4 vCPUs (AMD EPYC)"}, {"method": "PBEsol", "program": "VASP 6.6.1", "values": {"magnetic order": "none", "net spin moment": 0.0, "spin moment of Mo": 0.0}, "volume_above_measured_percent": 2.0}, {"method": "revPBE", "program": "our DFT code", "values": {"magnetic order": "none", "net spin moment": 0.0, "spin moment of Mo": 0.0}, "volume_above_measured_percent": 17.0, "vCPU_hours": 0.57, "longest_run": "Our DFT code, revPBE relaxation (26 atoms, 48 k-points, 5 steps): 33 s on 16 vCPUs (Intel Xeon)"}, {"method": "RPBE", "program": "our DFT code", "values": {"magnetic order": "none", "net spin moment": 0.0, "spin moment of Mo": 0.0}, "volume_above_measured_percent": 60.6, "vCPU_hours": 0.77, "longest_run": "Our DFT code, RPBE single point with band energies (26 atoms, 48 k-points, bands at 86 k-points): 64 s on 16 vCPUs (Intel Xeon)"}], "GGAs with dispersion forces": [{"method": "BEEF-vdW", "program": "VASP 6.6.1", "values": {"magnetic order": "none", "net spin moment": 0.0, "spin moment of Mo": 0.0}, "volume_above_measured_percent": 8.9}, {"method": "optB86b-vdW", "program": "VASP 6.6.1", "values": {"magnetic order": "none", "net spin moment": 0.0, "spin moment of Mo": 0.0}, "volume_above_measured_percent": -0.2}, {"method": "optB88-vdW", "program": "VASP 6.6.1", "values": {"magnetic order": "none", "net spin moment": 0.0, "spin moment of Mo": 0.0}, "volume_above_measured_percent": 0.4}, {"method": "PBE+D3", "program": "our DFT code", "values": {"magnetic order": "none", "net spin moment": 0.0, "spin moment of Mo": 0.0}, "volume_above_measured_percent": 2.1, "vCPU_hours": 0.47, "longest_run": "Our DFT code, PBE+D3 single point with band energies (26 atoms, 72 k-points, bands at 118 k-points): 51 s on 16 vCPUs (Intel Xeon)"}, {"method": "rev-vdW-DF2", "program": "VASP 6.6.1", "values": {"magnetic order": "none", "net spin moment": 0.0, "spin moment of Mo": 0.0}, "volume_above_measured_percent": 0.5}, {"method": "revPBE+D3", "program": "our DFT code", "values": {"magnetic order": "none", "net spin moment": 0.0, "spin moment of Mo": 0.0}, "volume_above_measured_percent": 2.8, "vCPU_hours": 0.35, "longest_run": "Our DFT code, revPBE+D3 relaxation (26 atoms, 30 k-points, 9 steps): 31 s on 16 vCPUs (Intel Xeon)"}, {"method": "rVV10", "program": "VASP 6.6.1", "values": {"magnetic order": "none", "net spin moment": 0.0, "spin moment of Mo": 0.0}, "volume_above_measured_percent": 1.1}, {"method": "vdW-DF-cx", "program": "VASP 6.6.1", "values": {"magnetic order": "none", "net spin moment": 0.0, "spin moment of Mo": 0.0}, "volume_above_measured_percent": 0.8}, {"method": "vdW-DF2", "program": "VASP 6.6.1", "values": {"magnetic order": "none", "net spin moment": 0.0, "spin moment of Mo": 0.0}, "volume_above_measured_percent": 7.4}, {"method": "vdW-DF3-opt2", "program": "VASP 6.6.1", "values": {"magnetic order": "none", "net spin moment": 0.0, "spin moment of Mo": 0.0}, "volume_above_measured_percent": -0.8}], "meta-GGAs": [{"method": "LAK", "program": "VASP 6.6.1", "values": {"magnetic order": "none", "net spin moment": 0.0, "spin moment of Mo": 0.0}, "volume_above_measured_percent": 0.7}, {"method": "MS2", "program": "VASP 6.6.1", "values": {"magnetic order": "none", "net spin moment": 0.0, "spin moment of Mo": 0.0}, "volume_above_measured_percent": 2.7}, {"method": "revTPSS", "program": "VASP 6.6.1", "values": {"magnetic order": "none", "net spin moment": 0.0, "spin moment of Mo": 0.0}, "volume_above_measured_percent": 7.4}, {"method": "r²SCAN", "program": "our DFT code", "values": {"magnetic order": "none", "net spin moment": 0.0, "spin moment of Mo": 0.0}, "volume_above_measured_percent": 1.1, "vCPU_hours": 0.34, "longest_run": "Our DFT code, r²SCAN single point (26 atoms, 24 k-points, spin-polarised, light settings): 22 s on 4 vCPUs (AMD EPYC)"}, {"method": "r²SCAN", "program": "VASP 6.6.1", "values": {"magnetic order": "none", "net spin moment": 0.0, "spin moment of Mo": 0.0}, "volume_above_measured_percent": 1.1}, {"method": "r²SCAN", "program": "ABINIT 10.8.3", "values": {"magnetic order": "none", "net spin moment": 0.0, "spin moment of Mo": 0.0}, "volume_above_measured_percent": 1.5}, {"method": "r²SCAN+D3", "program": "our DFT code", "values": {"magnetic order": "none", "net spin moment": 0.0, "spin moment of Mo": 0.0}, "volume_above_measured_percent": -1.7, "vCPU_hours": 0.43, "longest_run": "Our DFT code, r²SCAN+D3 single point (26 atoms, 24 k-points, spin-polarised, light settings): 49 s on 4 vCPUs (AMD EPYC)"}, {"method": "r²SCAN+D4", "program": "our DFT code", "values": {"magnetic order": "none", "net spin moment": 0.0, "spin moment of Mo": 0.0}, "volume_above_measured_percent": -1.0, "vCPU_hours": 0.36, "longest_run": "Our DFT code, r²SCAN+D4 single point (26 atoms, 24 k-points, spin-polarised, light settings): 47 s on 4 vCPUs (AMD EPYC)"}, {"method": "r²SCAN+rVV10", "program": "our DFT code", "values": {"magnetic order": "none", "net spin moment": 0.0, "spin moment of Mo": 0.0}, "volume_above_measured_percent": -2.8, "vCPU_hours": 0.43, "longest_run": "Our DFT code, r²SCAN+rVV10 single point with band energies (26 atoms, 72 k-points, bands at 123 k-points): 26 s on 16 vCPUs (Intel Xeon)"}, {"method": "SCAN", "program": "VASP 6.6.1", "values": {"magnetic order": "none", "net spin moment": 0.0, "spin moment of Mo": 0.0}, "volume_above_measured_percent": -0.5}], "functionals with a Hubbard U": [{"method": "PBE+U", "program": "our DFT code", "qualified_as": {"net spin moment": "in its own antiferromagnetic order"}, "caution": "Some of these results are doubtful; see the notes after them.", "values": {"magnetic order": "antiferromagnetic", "net spin moment": 0.0, "spin moment of Mo": 0.39}, "volume_above_measured_percent": 10.8, "vCPU_hours": 4.4, "longest_run": "Our DFT code, PBE+U search for the lowest filling of the orbitals (26 atoms, 9 k-points, spin-polarised, light settings): 3.5 min on 4 vCPUs (AMD EPYC)", "notes_on_the_results": {"notes": ["Its relaxed structure has space group P-1.", "The order that is lowest in the list has no final run to set against this one, so the pattern of the opposed spins is in doubt."]}}, {"method": "r²SCAN+U", "program": "our DFT code", "qualified_as": {"net spin moment": "in its own antiferromagnetic order"}, "values": {"magnetic order": "antiferromagnetic", "net spin moment": 0.0, "spin moment of Mo": 0.18}, "volume_above_measured_percent": 1.7, "vCPU_hours": 2.1, "longest_run": "Our DFT code, r²SCAN+U search for the lowest filling of the orbitals (26 atoms, 9 k-points, spin-polarised, light settings): 3.5 min on 4 vCPUs (AMD EPYC)"}, {"method": "PBEsol with its own U and V", "program": "our DFT code", "structure_from": "r²SCAN+U", "calculation": "linear response for U and V", "magnetic_order_of_its_ground_state": "antiferromagnetic", "values": {"spin moment of Mo": 0.18}, "vCPU_hours": 5.3, "longest_run": "Our DFT code, PBEsol+U+V self-consistent Hubbard parameters by DFPT with ground states and bands (26 atoms, 6 k-points, 6-point q-mesh, spin-polarised): 10 min on 32 vCPUs (AMD EPYC)"}, {"method": "r²SCAN with its own U and V", "program": "our DFT code", "structure_from": "r²SCAN+U", "calculation": "linear response for U and V in r²SCAN", "magnetic_order_of_its_ground_state": "antiferromagnetic", "values": {"spin moment of Mo": 0.22}, "vCPU_hours": 58, "longest_run": "Our DFT code, r²SCAN+U+V self-consistent Hubbard parameters by finite-difference linear response in the cell and a supercell, with ground states and bands (208 atoms, 1 k-point, spin-polarised): 58 min on 60 vCPUs (AMD EPYC)"}], "hybrid functionals": [{"method": "B3LYP", "program": "our DFT code", "values": {"magnetic order": "none", "net spin moment": 0.0, "spin moment of Mo": 0.0}, "volume_above_measured_percent": 9.1, "vCPU_hours": 6.7, "longest_run": "Our DFT code, B3LYP single point (26 atoms, 30 k-points, spin-polarised): 11 min on 16 vCPUs (AMD EPYC)"}, {"method": "HSE06", "program": "our DFT code", "values": {"magnetic order": "none", "net spin moment": 0.0, "spin moment of Mo": 0.0}, "volume_above_measured_percent": 5.2, "vCPU_hours": 9.0, "longest_run": "Our DFT code, HSE06 single point (26 atoms, 30 k-points, spin-polarised): 18 min on 16 vCPUs (Intel Xeon)"}, {"method": "HSE06+D3", "program": "our DFT code", "values": {"magnetic order": "none", "net spin moment": 0.0, "spin moment of Mo": 0.0}, "volume_above_measured_percent": -2.4, "vCPU_hours": 5.4, "longest_run": "Our DFT code, HSE06+D3 single point (26 atoms, 30 k-points, spin-polarised): 6.0 min on 16 vCPUs (AMD EPYC)"}, {"method": "HSEsol", "program": "our DFT code", "values": {"magnetic order": "none", "net spin moment": 0.0, "spin moment of Mo": 0.0}, "volume_above_measured_percent": 0.5, "vCPU_hours": 11, "longest_run": "Our DFT code, HSEsol relaxation (26 atoms, 30 k-points, 8 steps): 12 min on 16 vCPUs (AMD EPYC)"}, {"method": "PBE0", "program": "our DFT code", "values": {"magnetic order": "none", "net spin moment": 0.0, "spin moment of Mo": 0.0}, "volume_above_measured_percent": 5.2, "vCPU_hours": 13, "longest_run": "Our DFT code, PBE0 single point (26 atoms, 30 k-points, spin-polarised): 35 min on 16 vCPUs (Intel Xeon)"}, {"method": "r²SCAN0", "program": "our DFT code", "values": {"magnetic order": "none", "net spin moment": 0.0, "spin moment of Mo": 0.0}, "volume_above_measured_percent": -0.1, "vCPU_hours": 6.5, "longest_run": "Our DFT code, r²SCAN0 single point (26 atoms, 30 k-points, spin-polarised): 12 min on 16 vCPUs (Intel Xeon)"}, {"method": "r²SCANh", "program": "our DFT code", "values": {"magnetic order": "none", "net spin moment": 0.0, "spin moment of Mo": 0.0}, "volume_above_measured_percent": 0.9, "vCPU_hours": 6.7, "longest_run": "Our DFT code, r²SCANh single point (26 atoms, 30 k-points, spin-polarised): 11 min on 16 vCPUs (AMD EPYC)"}]}, "without_a_value": [{"methods": ["r²SCAN-L in VASP"], "why": "Our set-up doesn't run it."}, {"methods": ["OFR2 in VASP"], "why": "Our set-up doesn't run it."}]}